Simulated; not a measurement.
{"formula": "Y4SnSe2S", "space_group": "Imma", "property": "orbital make-up of the electronic states", "method": {"name": "r²SCAN+rVV10, with Löwdin's projections of the states", "program": "our DFT code", "known_error": "In our tests on 61 crystals, our DFT code and VASP agreed within 0.05 eV on a centre and 1 point on a share nine times in ten, but another choice of orbitals often changes a share by 10 to 60% of itself, and typically moves a centre by 0.1 eV, or by 0.3 for an early metal's d and 0.7 for a metal's p."}, "notes": ["Our DFT code projects the states on free atoms' orbitals, made orthogonal by Löwdin's method, and our own script averages over energy, so counts and shares are approximate.", "A shell's centre is the mean energy of the middle 80% of its filled states, over all its element's atoms, and its marks are the means around their 10% and 90% points. Its count includes its share of the bonds, so a formally empty shell has one too.", "Energies are from the Fermi level, and states are counted down to −17 eV. A shell may have gaps between its marks, so its centre is a mean and needn't be a level. Weight in a distant band can pull a mark far out, and the centre too.", "Densities of states are of both spins, and are converged to about 5%, except beside narrow peaks and in dips. Those at the Fermi level are averaged over about 0.1 eV, so beside a steep edge they take in its tail.", "The rest of the states lies in shells that aren't named, such as most elements' outer s, or in no orbital, as between the atoms. Most metals' empty p shells aren't projected on, so their neighbours' counts and shares take in part of that weight.", "The d shell of Y is wide enough to take in part of the neighbours' states, so its weight in the filled states and at the Fermi level can be too high.", "These states are calculated without spin–orbit coupling, which would split Se 4p and Sn 5p."], "values": {"filled_shells": {"Y 4d": {"electrons_per_atom": 2.1, "centre_eV": null, "lower_mark_eV": null, "upper_mark_eV": -0.4}, "Sn 5s": {"electrons_per_atom": 1.3, "centre_eV": -7.73, "lower_mark_eV": -8.2, "upper_mark_eV": -5.9}, "Sn 5p": {"electrons_per_atom": 3.2, "centre_eV": -1.99, "lower_mark_eV": -3.8, "upper_mark_eV": -1.1}, "Se 4p": {"electrons_per_atom": 4.6, "centre_eV": -4.91, "lower_mark_eV": -6.0, "upper_mark_eV": -3.8}, "S 3p": {"electrons_per_atom": 4.7, "centre_eV": -5.24, "lower_mark_eV": -6.1, "upper_mark_eV": -4.4}}, "states_at_the_fermi_level_per_eV_per_atom": 0.31, "mean_states_per_eV_per_atom_in_ranges_from_the_fermi_level": {"−1.5 to 0 eV": 0.24, "−0.3 to 0 eV": 0.32, "0 to 0.3 eV": 0.33, "0 to 1.5 eV": 0.54}, "shares_at_the_fermi_level_percent": {"Y 4d": 79, "Sn 5p": 6, "Se 4p": 5, "S 3p": 2, "the rest": 8}, "states_at_the_fermi_level_per_eV_per_atom_of_its_element": {"Y 4d": 0.5, "Sn 5s": 0.002, "Sn 5p": 0.15, "Se 4p": 0.067, "S 3p": 0.047}}, "structure": {"cell": {"a": 8.217, "b": 8.244, "c": 11.648}, "sites": [["Y", "8h", 0, 0.012, 0.748], ["Y", "8i", 0.244, 0.25, 0.5053], ["Sn", "4a", 0, 0, 0], ["Se", "4b", 0, 0, 0.5], ["Se", "4c", 0.25, 0.25, 0.25], ["S", "4d", 0.25, 0.25, 0.75]], "relaxed_in": "r²SCAN+rVV10", "starting_structure": "a calculated one from the Alexandria database"}, "ground_state": {"method": "r²SCAN+rVV10", "program": "our DFT code", "energy_above_hull_meV_per_atom": 47, "magnetic_order": "none"}, "notes_on_the_results": {"notes": ["Part of Y 4d lies far down, among the s bands, which pull its lower mark down to −9.5 eV, and can pull its centre too, which comes out at −3.44 eV, so neither is given as a value.", "Within 1.5 eV of the Fermi level the density of states, per eV and atom and averaged over about 0.1 eV, is highest (0.81) at the upper end of that range. Within 1.5 eV of the Fermi level it is lowest (0.17) at −0.75 eV."]}, "run_times": {"this_property": ["Our DFT code, r²SCAN+rVV10 single point with density of states (16 atoms, 6×6×6 k-mesh, 11×11×11 k-mesh for the density of states): 1.8 min on 16 vCPUs (Intel Xeon)."]}}